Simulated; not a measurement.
{"formula": "LaCuOSe", "space_group": "P4/nmm", "property": "Seebeck coefficient against doping and temperature", "of": {"carriers": "holes"}, "method": {"name": "Boltzmann equation at a constant relaxation time, on r²SCAN's bands with spin–orbit coupling", "program": "The DFT code and BoltzTraP2 26.3.1", "known_error": "In our only tests with gaps over 1 eV in r²SCAN, on three oxides and TiCoSb, whose gaps reach 2.2 eV, it fell short of all 14 measured coefficients, typically by a third. Our checks add no k-points between the lines that a note describes, so a value can occasionally be off by several times what they show, above all where many bands cross near an edge, as in a supercell."}, "notes": ["Each mass is that of one parabolic band with as many holes and the same conductivity or Seebeck coefficient.", "The values without an axis are for grains of all orientations side by side.", "While one sign of carrier conducts, the coefficient depends on how the relaxation time changes with energy, and not on its length. The second set of values has scattering in proportion to the density of states, which in doped crystals missed measurements by more, nearly always falling short, and sometimes had the wrong sign.", "The highest power factor is sought among the dopings of 10¹⁷ to 10²¹ per cm³ that give the coefficient the carriers' own sign, and leave the Fermi level within 0.5 eV of the gap.", "Doping only moves the Fermi level in the static crystal's bands, which is crude at 10²¹ per cm³. Phonon drag and polarons are left out, and whether the crystal can be so doped or so heated isn't calculated.", "The remaining notes are on the crystal's structure and ground state.", "r²SCAN puts Cu's and Ag's filled d levels too high, so such a compound's gap is typically 0.6 to 1.1 eV too narrow, and can close."], "values": {"net_doping_per_cm3": [1e+18, 1e+19, 1e+20, 1e+21], "seebeck_coefficient_microvolt_per_K": {"300 K": [513, 320, 162, 59], "600 K": [645, 448, 260, 104], "900 K": [708, 510, 316, 139]}, "seebeck_coefficient_with_scattering_by_density_of_states_microvolt_per_K": {"300 K": [420, 228, 74, 30], "600 K": [544, 347, 167, 59], "900 K": [619, 422, 232, 85]}, "seebeck_coefficient_by_axis_microvolt_per_K": {"a": {"300 K": [516, 323, 166, 61], "600 K": [649, 452, 264, 106], "900 K": [711, 513, 318, 140]}, "c": {"300 K": [490, 296, 127, 14], "600 K": [592, 395, 206, 60], "900 K": [659, 462, 268, 118]}}, "conductivity_over_relaxation_time_1e18_per_ohm_m_s": {"300 K": [0.029, 0.28, 2.5, 19], "600 K": [0.022, 0.22, 2.1, 17], "900 K": [0.019, 0.19, 1.9, 16]}, "conductivity_over_relaxation_time_by_axis_1e18_per_ohm_m_s": {"a": {"300 K": [0.039, 0.38, 3.4, 27], "600 K": [0.031, 0.31, 3.0, 25], "900 K": [0.027, 0.27, 2.6, 23]}, "c": {"300 K": [0.0086, 0.083, 0.66, 2.2], "600 K": [0.0049, 0.048, 0.42, 2.0], "900 K": [0.0032, 0.032, 0.3, 1.8]}}, "undoped_seebeck_coefficient_microvolt_per_K": {"900 K": -352}, "undoped_seebeck_coefficient_with_scattering_by_density_of_states_microvolt_per_K": {"900 K": -752}, "undoped_seebeck_coefficient_by_axis_microvolt_per_K": {"a": {"900 K": -356}, "c": {"900 K": -284}}, "undoped_conductivity_over_relaxation_time_1e18_per_ohm_m_s": {"900 K": 9.8e-05}, "undoped_conductivity_over_relaxation_time_by_axis_1e18_per_ohm_m_s": {"a": {"900 K": 0.00014}, "c": {"900 K": 1.5e-05}}, "undoped_carriers_of_each_sign_per_cm3": {"900 K": 1700000000000000.0}, "fermi_level_below_the_valence_band_top_eV": {"300 K": [-0.08, -0.02, 0.06, 0.2], "600 K": [-0.24, -0.12, 0.0, 0.19], "900 K": [-0.43, -0.25, -0.07, 0.16]}, "conductivity_mass_in_electron_masses": {"300 K": [0.98, 1.0, 1.1, 1.5], "600 K": [1.3, 1.3, 1.3, 1.6], "900 K": [1.5, 1.5, 1.5, 1.8]}, "seebeck_mass_in_electron_masses": {"300 K": [1.2, 1.2, 1.5, 2.0], "600 K": [1.6, 1.6, 1.7, 1.9], "900 K": [1.8, 1.8, 1.8, 1.8]}, "highest_power_factor_over_relaxation_time_1e10_W_per_m_K2_s": {"300 K": 8.0, "600 K": 21, "900 K": 31}, "doping_at_that_power_factor_per_cm3": {"300 K": 4e+20, "600 K": 5e+20, "900 K": 7e+20}, "seebeck_coefficient_at_that_power_factor_microvolt_per_K": {"300 K": 102, "600 K": 145, "900 K": 163}, "gap_of_these_bands_eV": 1.79}, "structure": {"origin_choice": 2, "cell": {"a": 4.057, "c": 8.815}, "sites": [["La", "2c", 0.25, 0.25, 0.3596], ["Cu", "2a", 0.75, 0.25, 0], ["O", "2b", 0.75, 0.25, 0.5], ["Se", "2c", 0.25, 0.25, 0.8331]], "relaxed_in": "r²SCAN", "starting_structure": "a measured one from the Crystallography Open Database"}, "ground_state": {"method": "r²SCAN", "program": "dft", "energy_above_hull_meV_per_atom": 0, "magnetic_order": "none"}, "notes_on_the_results": {"notes": ["The bands have a gap of 1.79 eV, against a gap of 1.84 eV without spin–orbit coupling. r²SCAN puts empty f bands too low and filled ones too high, so these results would be unreliable if the narrow f bands of La lay near a band edge, which this calculation doesn't tell.", "Within 0.3 eV of their top, the valence bands have maxima at Γ (one valley) and at Γ (one valley, 0.10 eV lower).", "The sums count the calculated bands' states within 1.2 eV of the band edges, with BoltzTraP2's limit on the Fermi function's argument (fd._FD_XMAX) set to 60. For the second set, our script finds the mean squared velocity at each energy in bins of 0.005 meV, on up to eight randomly shifted k-meshes.", "BoltzTraP2 interpolated the bands from 283 k-points that symmetry leaves distinct, and misses further points near the edges by about 1 meV. The crystal's lattice planes lie up to 8.8 Å apart, so each k-point near a band edge was put on a line of 12 across the zone, at right angles to those planes. As a check, the sums were repeated with lines of half as many, and with a Fourier series that is smoother from one line to the next, each time with other random shifts. That changes the given tables of Seebeck coefficients and conductivities by 1% or less, with a coefficient's size taken as at least 86 μV/K and at most 500.", "The undoped values hang on the gap, and the coefficient above all on the assumption that electrons and holes have the same relaxation time. At 900 K they hold only for a perfect crystal, since a real one's defects can outnumber so few carriers. At 300 and 600 K so few carriers cross the gap that they aren't given."]}, "run_times": {"this_property": ["r²SCAN+SOC single point with band energies, 3 runs (8 atoms, 64 k-points): from 11 s (bands at 40 k-points) to 14 s (bands at 50 k-points) on 16 vCPUs (AMD EPYC), summing to 37 s.", "r²SCAN+SOC single point with band energies (8 atoms, 64 k-points, bands at 173 k-points): 73 s on 4 vCPUs (Intel Xeon).", "BoltzTraP2, band interpolation and Boltzmann transport, 3 runs (8 atoms, 8 bands): from 11 s to 17 s (both of those: 283 irreducible k-points) on 4 vCPUs (AMD EPYC), summing to 44 s.", "BoltzTraP2, band interpolation and search for valleys (8 atoms, 8 bands, 116 irreducible k-points): 2 s on 4 vCPUs (Intel Xeon).", "Together these used 18 vCPU-minutes."]}}